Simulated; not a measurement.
{"formula": "NpSe4Cl6", "space_group": "P-1", "property": "Mössbauer parameters", "of": {"nucleus": "237Np"}, "method": {"name": "r²SCAN+rVV10", "program": "dft", "known_error": "In our tests its isomer shifts missed 6 measured ones by 6 mm/s on average, of a range of 92."}, "notes": ["The parameters are for atoms at rest. They are calculated with harder PAW data than usual. Velocities are for the γ ray of 59.54 keV. The coupling is eQVzz, for the ground level's tabulated quadrupole moment Q of +3886 mb (Stone, IAEA, INDC(NDS)-0833, 2021).", "The isomer shift is against NpAl₂, from the density at the nucleus by a straight line that is fitted to the measured shifts of 6 sites. So few sites, of which only one is in a metal, make the known error itself unsure. The one of Np(VI) was missed by 16 mm/s when it was left out of the fit. We haven't compared this nucleus's calculated couplings with measured ones.", "Spin–orbit coupling is left out, which can move the gradients at and beside Np. In our tests it moved some heavy elements' by next to nothing, and Bi's in Bi₂Se₃ by over half.", "The gradients are those of the magnetic state, whose order, uneven filling of the orbitals or slight distortion can give a site a gradient or an asymmetry that the structure's symmetry forbids.", "The remaining notes are on the crystal's structure and ground state.", "A partly filled 5f shell has several states in r²SCAN, and a calculation can end in one that is up to 0.1 eV per atom above the lowest, with another gap and another ranking of the magnetic orders.", "The ground state's moments on neptunium are the spins alone, without the orbital moments that spin–orbit coupling brings. The real moments on neptunium, and their order, may be quite different, or they may vanish.", "r²SCAN puts the filled 5f levels of neptunium too high and the empty ones too low, so the real gap may be much wider than r²SCAN's, as it was by 1.5 to 2 eV in our tests of three dioxides.", "With spin–orbit coupling a gap in r²SCAN+rVV10 is usually too narrow, so it needn't be nearer the real one than the gap without.", "r²SCAN+rVV10 can choose the wrong magnetic order, or give one to a crystal that really has none."], "caution": "The crystal's structure or ground state is in some doubt; see the notes after the results.", "values": {"sites": {"Np": {"isomer_shift_mm_per_s": -6, "quadrupole_coupling_mm_per_s": null}}}, "structure": {"cell": {"a": 7.297, "b": 7.206, "c": 8.131, "alpha": 96.93, "beta": 111.27, "gamma": 119.94}, "sites": [["Np", "1a", 0, 0, 0], ["Se", "2i", 0.1379, 0.762, 0.5026], ["Se", "2i", 0.2389, 0.5822, 0.6969], ["Cl", "2i", 0.2188, 0.1921, 0.8105], ["Cl", "2i", 0.2678, 0.3949, 0.2666], ["Cl", "2i", 0.3263, 0.9193, 0.1535]], "relaxed_in": "r²SCAN+rVV10", "starting_structure": "a guess, made by putting other elements into another crystal's structure, and relaxing or resizing it with learned potentials"}, "ground_state": {"method": "r²SCAN+rVV10", "program": "dft", "energy_above_hull_meV_per_atom": 0, "magnetic_order": "ferromagnetic", "kind_of_order_is_decided_in_this_method": false}, "notes_on_the_results": {"notes": ["At Np the calculation gives a quadrupole coupling eQVzz of −23.47 mm/s, from Vzz = −12.0 towards a neighbouring Cl and η = 0.36, with Vzz in 10²¹ V/m².", "No quadrupole coupling is given as a value, since the f shell may be partly filled, and this calculation can't be relied on for which of its orbitals are filled.", "No hyperfine field is given, since at Np it usually comes mostly from the 5f electrons' orbital moment, which needs spin–orbit coupling.", "The remaining notes are on the crystal's structure and ground state.", "The crystal's relaxation moved far from the starting structure.", "The magnetic order is undecided, since the lowest states are too close to rank with confidence. The spins lie 7.2 Å or more apart and hardly couple, so they would be paramagnetic at all but the lowest temperatures.", "The gap depends on the order: in r²SCAN+rVV10 and on the same k-points, another state, with opposed spins and no net moment, has a gap that is 0.05 eV wider."]}, "run_times": {"this_property": ["r²SCAN+rVV10 single point with electric field gradients (11 atoms, 150 k-points, spin-polarised, 800 eV cutoff): 6.7 min on 16 vCPUs (Intel Xeon)."]}}